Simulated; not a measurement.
{"series": "A free film of a compound in the phase monoclinic (P2₁/c) with (110) faces, 8 layers of cations thick, at -3% biaxial strain, bare", "what_changes": "the compound", "about": "These values are gathered from the members' own records, and the series may have further members that aren't given here. A pair of members is compared in the methods that have both. The methods disagree on it if two put it in opposite orders, each by more than any stated margin, and it's otherwise too close to tell if one is within that margin. Signs are counted likewise. A percentage is null where the mean size is within the margin. Agreement between methods doesn't show that they're right.", "quantities": [{"quantity": "the mean surface energy of its two faces, in J/m²", "methods_and_checks": ["Single points, in VASP unless another code is named, on r²SCAN+rVV10 structures that the learned potential PET-MAD searched, at 0 K with static nuclei. One-shot HSE06 is HSE06's energy and levels on r²SCAN+rVV10's orbitals, without self-consistency. r²SCAN+rVV10's bare surface energies, as means over Wulff shapes, against 17 measured on oxides, nearly all by calorimetry on powders: 28% off on average (our mark is 25%), and 7 are too large in size; the changes between them are 79% off (mark 50%), and 37 of 49 go the right way. This missed our marks. The measurements disagree too: monoclinic ZrO2 has 3.45 J/m² by its heat of solution (Radha et al., 2009), and 1.93 by that of adsorbing water (Drazin and Castro, 2015). r²SCAN+rVV10's shifts of the outer atoms, against 18 from diffraction on TiO2, Al2O3, MgO and ZnO: 64% off on average (our mark is 40%), and 12 are too large in size; 16 of 18 have the right sign. This missed our marks. A search with twice the effort, from another seed, found a lower form, by over 0.02 J/m², in 0 of 40 bare films that keep their phase. The largest gain was 0.00 J/m², or 0% of their mean surface energy. The records give the forms so found, but a film with no such start may have missed as much."], "members": [{"member": "HfO2", "r²SCAN+rVV10": 2.085, "r²SCAN": 1.826, "PBEsol": 1.681, "LDA": 1.875, "one-shot HSE06": 1.662, "HSE06": 1.655}, {"member": "ZrO2", "r²SCAN+rVV10": 1.899, "r²SCAN": 1.659, "PBEsol": 1.52, "LDA": 1.715, "one-shot HSE06": 1.515, "HSE06": 1.512}, {"member": "Hf0.5Zr0.5O2", "r²SCAN+rVV10": 1.989, "r²SCAN": 1.74, "PBEsol": 1.6, "LDA": 1.793, "one-shot HSE06": 1.588, "HSE06": 1.582}], "agreement": {"margin": 0.02, "all methods": {"on_each_member's_sign": {"agree": 3, "disagree": 0}, "on_each_pair's_order": {"agree": 3, "disagree": 0}}, "r²SCAN against r²SCAN+rVV10": {"on_each_member's_sign": {"agree": 3, "disagree": 0}, "on_each_pair's_order": {"agree": 3, "disagree": 0}, "mean_difference": -0.249, "mean_absolute_difference_as_percent_of_the_mean_size": 12.5, "mean_absolute_difference_in_changes_between_members_as_percent_of_their_mean_size": 10.2}, "PBEsol against r²SCAN+rVV10": {"on_each_member's_sign": {"agree": 3, "disagree": 0}, "on_each_pair's_order": {"agree": 3, "disagree": 0}, "mean_difference": -0.391, "mean_absolute_difference_as_percent_of_the_mean_size": 19.6, "mean_absolute_difference_in_changes_between_members_as_percent_of_their_mean_size": 13.4}, "LDA against r²SCAN+rVV10": {"on_each_member's_sign": {"agree": 3, "disagree": 0}, "on_each_pair's_order": {"agree": 3, "disagree": 0}, "mean_difference": -0.197, "mean_absolute_difference_as_percent_of_the_mean_size": 9.9, "mean_absolute_difference_in_changes_between_members_as_percent_of_their_mean_size": 14.0}, "one-shot HSE06 against r²SCAN+rVV10": {"on_each_member's_sign": {"agree": 3, "disagree": 0}, "on_each_pair's_order": {"agree": 3, "disagree": 0}, "mean_difference": -0.403, "mean_absolute_difference_as_percent_of_the_mean_size": 20.2, "mean_absolute_difference_in_changes_between_members_as_percent_of_their_mean_size": 21.0}, "HSE06 against r²SCAN+rVV10": {"on_each_member's_sign": {"agree": 3, "disagree": 0}, "on_each_pair's_order": {"agree": 3, "disagree": 0}, "mean_difference": -0.408, "mean_absolute_difference_as_percent_of_the_mean_size": 20.5, "mean_absolute_difference_in_changes_between_members_as_percent_of_their_mean_size": 23.1}}}, {"quantity": "the film's energy over the compound's usual crystal, in meV per cation", "methods_and_checks": ["Single points, in VASP unless another code is named, on r²SCAN+rVV10 structures that the learned potential PET-MAD searched, at 0 K with static nuclei. One-shot HSE06 is HSE06's energy and levels on r²SCAN+rVV10's orbitals, without self-consistency. r²SCAN+rVV10's bare surface energies, as means over Wulff shapes, against 17 measured on oxides, nearly all by calorimetry on powders: 28% off on average (our mark is 25%), and 7 are too large in size; the changes between them are 79% off (mark 50%), and 37 of 49 go the right way. This missed our marks. The measurements disagree too: monoclinic ZrO2 has 3.45 J/m² by its heat of solution (Radha et al., 2009), and 1.93 by that of adsorbing water (Drazin and Castro, 2015). r²SCAN+rVV10's shifts of the outer atoms, against 18 from diffraction on TiO2, Al2O3, MgO and ZnO: 64% off on average (our mark is 40%), and 12 are too large in size; 16 of 18 have the right sign. This missed our marks. A search with twice the effort, from another seed, found a lower form, by over 0.02 J/m², in 0 of 40 bare films that keep their phase. The largest gain was 0.00 J/m², or 0% of their mean surface energy. The records give the forms so found, but a film with no such start may have missed as much."], "members": [{"member": "HfO2", "r²SCAN+rVV10": 652.0, "r²SCAN": 597.4, "PBEsol": 542.3, "LDA": 559.6, "one-shot HSE06": 549.1, "HSE06": 547.6}, {"member": "ZrO2", "r²SCAN+rVV10": 601.5, "r²SCAN": 549.3, "PBEsol": 486.6, "LDA": 510.2, "one-shot HSE06": 500.1, "HSE06": 499.7}, {"member": "Hf0.5Zr0.5O2", "r²SCAN+rVV10": 626.5, "r²SCAN": 573.1, "PBEsol": 514.1, "LDA": 534.5, "one-shot HSE06": 524.2, "HSE06": 523.2}], "agreement": {"margin": 3.0, "all methods": {"on_each_member's_sign": {"agree": 3, "disagree": 0}, "on_each_pair's_order": {"agree": 3, "disagree": 0}}, "r²SCAN against r²SCAN+rVV10": {"on_each_member's_sign": {"agree": 3, "disagree": 0}, "on_each_pair's_order": {"agree": 3, "disagree": 0}, "mean_difference": -53.4, "mean_absolute_difference_as_percent_of_the_mean_size": 8.5, "mean_absolute_difference_in_changes_between_members_as_percent_of_their_mean_size": 4.8}, "PBEsol against r²SCAN+rVV10": {"on_each_member's_sign": {"agree": 3, "disagree": 0}, "on_each_pair's_order": {"agree": 3, "disagree": 0}, "mean_difference": -112.0, "mean_absolute_difference_as_percent_of_the_mean_size": 17.9, "mean_absolute_difference_in_changes_between_members_as_percent_of_their_mean_size": 10.3}, "LDA against r²SCAN+rVV10": {"on_each_member's_sign": {"agree": 3, "disagree": 0}, "on_each_pair's_order": {"agree": 3, "disagree": 0}, "mean_difference": -91.9, "mean_absolute_difference_as_percent_of_the_mean_size": 14.7, "mean_absolute_difference_in_changes_between_members_as_percent_of_their_mean_size": 2.2}, "one-shot HSE06 against r²SCAN+rVV10": {"on_each_member's_sign": {"agree": 3, "disagree": 0}, "on_each_pair's_order": {"agree": 3, "disagree": 0}, "mean_difference": -102.0, "mean_absolute_difference_as_percent_of_the_mean_size": 16.3, "mean_absolute_difference_in_changes_between_members_as_percent_of_their_mean_size": 3.0}, "HSE06 against r²SCAN+rVV10": {"on_each_member's_sign": {"agree": 3, "disagree": 0}, "on_each_pair's_order": {"agree": 3, "disagree": 0}, "mean_difference": -103.0, "mean_absolute_difference_as_percent_of_the_mean_size": 16.5, "mean_absolute_difference_in_changes_between_members_as_percent_of_their_mean_size": 5.1}}}, {"quantity": "the film's gap, in eV", "methods_and_checks": ["Single points, in VASP unless another code is named, on r²SCAN+rVV10 structures that the learned potential PET-MAD searched, at 0 K with static nuclei. One-shot HSE06 is HSE06's energy and levels on r²SCAN+rVV10's orbitals, without self-consistency. The crystals' ionisation energies in HSE06, one-shot or self-consistent, against 9 from photoemission on oxides and GaN: 7% off on average (our mark is 10%), and 3 are too large in size; the changes between them are 71% off (mark 50%), and 24 of 27 go the right way. This missed our marks. A search with twice the effort, from another seed, found a lower form, by over 0.02 J/m², in 0 of 40 bare films that keep their phase. The largest gain was 0.00 J/m², or 0% of their mean surface energy. The records give the forms so found, but a film with no such start may have missed as much. One-shot gaps are wider than self-consistent ones by 10% in TiO2, 32% in CeO2, and within 5% of them in our other compounds that had both."], "members": [{"member": "HfO2", "r²SCAN+rVV10": 4.21, "one-shot HSE06": 5.23, "HSE06": 5.1}, {"member": "ZrO2", "r²SCAN+rVV10": 4.07, "one-shot HSE06": 5.22, "HSE06": 5.11}, {"member": "Hf0.5Zr0.5O2", "r²SCAN+rVV10": 4.01, "one-shot HSE06": 5.13, "HSE06": 5.02}], "agreement": {"margin": 0.05, "all methods": {"on_each_member's_sign": {"agree": 3, "disagree": 0}, "on_each_pair's_order": {"agree": 2, "disagree": 0, "too_close_to_tell": 1}}, "one-shot HSE06 against r²SCAN+rVV10": {"on_each_member's_sign": {"agree": 3, "disagree": 0}, "on_each_pair's_order": {"agree": 2, "disagree": 0, "too_close_to_tell": 1}, "mean_difference": 1.1, "mean_absolute_difference_as_percent_of_the_mean_size": 26.8, "mean_absolute_difference_in_changes_between_members_as_percent_of_their_mean_size": 65.0}, "HSE06 against r²SCAN+rVV10": {"on_each_member's_sign": {"agree": 3, "disagree": 0}, "on_each_pair's_order": {"agree": 2, "disagree": 0, "too_close_to_tell": 1}, "mean_difference": 0.98, "mean_absolute_difference_as_percent_of_the_mean_size": 23.9, "mean_absolute_difference_in_changes_between_members_as_percent_of_their_mean_size": 75.0}}}, {"quantity": "the crystal's ionisation energy through the film's faces, as their mean, in eV", "methods_and_checks": ["Single points, in VASP unless another code is named, on r²SCAN+rVV10 structures that the learned potential PET-MAD searched, at 0 K with static nuclei. One-shot HSE06 is HSE06's energy and levels on r²SCAN+rVV10's orbitals, without self-consistency. The crystals' ionisation energies in HSE06, one-shot or self-consistent, against 9 from photoemission on oxides and GaN: 7% off on average (our mark is 10%), and 3 are too large in size; the changes between them are 71% off (mark 50%), and 24 of 27 go the right way. This missed our marks. A search with twice the effort, from another seed, found a lower form, by over 0.02 J/m², in 0 of 40 bare films that keep their phase. The largest gain was 0.00 J/m², or 0% of their mean surface energy. The records give the forms so found, but a film with no such start may have missed as much. One-shot gaps are wider than self-consistent ones by 10% in TiO2, 32% in CeO2, and within 5% of them in our other compounds that had both."], "members": [{"member": "HfO2", "r²SCAN+rVV10": 6.45, "one-shot HSE06": 7.19, "HSE06": 7.13}, {"member": "ZrO2", "r²SCAN+rVV10": 6.31, "one-shot HSE06": 7.05, "HSE06": 6.99}, {"member": "Hf0.5Zr0.5O2", "r²SCAN+rVV10": 6.36, "one-shot HSE06": 7.1, "HSE06": 7.04}], "agreement": {"margin": 0.05, "all methods": {"on_each_member's_sign": {"agree": 3, "disagree": 0}, "on_each_pair's_order": {"agree": 2, "disagree": 0, "too_close_to_tell": 1}}, "one-shot HSE06 against r²SCAN+rVV10": {"on_each_member's_sign": {"agree": 3, "disagree": 0}, "on_each_pair's_order": {"agree": 2, "disagree": 0, "too_close_to_tell": 1}, "mean_difference": 0.74, "mean_absolute_difference_as_percent_of_the_mean_size": 11.6, "mean_absolute_difference_in_changes_between_members_as_percent_of_their_mean_size": 0.0}, "HSE06 against r²SCAN+rVV10": {"on_each_member's_sign": {"agree": 3, "disagree": 0}, "on_each_pair's_order": {"agree": 2, "disagree": 0, "too_close_to_tell": 1}, "mean_difference": 0.68, "mean_absolute_difference_as_percent_of_the_mean_size": 10.7, "mean_absolute_difference_in_changes_between_members_as_percent_of_their_mean_size": 0.0}}}, {"quantity": "the mean surface stress, in N/m", "methods_and_checks": ["Single points, in VASP unless another code is named, on r²SCAN+rVV10 structures that the learned potential PET-MAD searched, at 0 K with static nuclei. One-shot HSE06 is HSE06's energy and levels on r²SCAN+rVV10's orbitals, without self-consistency. It hasn't been checked against measurements. A search with twice the effort, from another seed, found a lower form, by over 0.02 J/m², in 0 of 40 bare films that keep their phase. The largest gain was 0.00 J/m², or 0% of their mean surface energy. The records give the forms so found, but a film with no such start may have missed as much."], "members": [{"member": "HfO2", "r²SCAN+rVV10": -1.62}, {"member": "ZrO2", "r²SCAN+rVV10": -1.82}, {"member": "Hf0.5Zr0.5O2", "r²SCAN+rVV10": -1.71}]}]}